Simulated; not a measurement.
{"formula": "BaBe2Si2O7", "space_group": "Pmn2_1", "property": "point defect", "of": {"defect": "Al on Be's site"}, "method": {"name": "HSE06 supercell at one k-point, with the atoms held where r²SCAN left them after a search in PBEsol, and corrected for its size", "program": "VASP 6.6.1, with our DFT code for the band gap and the permittivities, and pydefect 0.10.1 for the correction"}, "notes": ["Charges from +1 to −3 were calculated, in a supercell of 96 atoms whose images lie 9.8 Å apart. There, at one mean-value k-point, away from Γ, VASP relaxed 21 defect structures with PBEsol, and then, with r²SCAN, the best at each charge that the defect held. A relaxation stops, often at its first step in the second functional, once it is predicted to gain under 4 meV more in the first or 8 meV in the second, and that gain is counted. One that runs out of steps may have up to 50 meV left. The size correction (after Kumagai and Oba) uses a static permittivity of 8.7 to 9.5 by axis.", "This Al has its usual valence at a charge of +1, so at −3 the last electrons may be trapped on the host's atoms beside it. Only the nearest neighbours are listed, so longer bonds may be left out.", "The remaining notes are on the crystal's structure and ground state.", "The gap in r²SCAN is typically 20 to 30% too narrow, by our tests."], "caution": "Some of these results are doubtful; see the notes after them.", "structure": {"cell": {"a": 11.648, "b": 4.918, "c": 4.675}, "sites": [["Ba", "2a", 0, 0.2027, 0], ["Be", "4b", 0.2491, 0.8308, 0.007], ["Si", "4b", 0.1285, 0.675, 0.5209], ["O", "2a", 0, 0.7751, 0.4093], ["O", "4b", 0.133, 0.7302, 0.8603], ["O", "4b", 0.1394, 0.3553, 0.4522], ["O", "4b", 0.2231, 0.8663, 0.3579]], "relaxed_in": "r²SCAN", "starting_structure": "a measured one from the Crystallography Open Database"}, "values": {"host_band_gap_eV": 7.64, "stable_charges": [1, -1, -3], "transition_levels": [{"charges": "+1/-1", "above_valence_band_eV": 6.23, "below_conduction_band_eV": 1.4}, {"charges": "-1/-3", "above_valence_band_eV": 7.42, "below_conduction_band_eV": 0.21}]}, "ground_state": {"method": "r²SCAN", "program": "our DFT code", "energy_above_hull_meV_per_atom": 0, "magnetic_order": "none"}, "notes_on_the_results": {"notes": ["VASP then ran HSE06 on five of the defect's structures and on the perfect cell, with the atoms held. Those are the states that were stable in r²SCAN or might become so, and the hybrid hasn't tested any other charge. The valence-band top is the perfect cell's highest level, moved by r²SCAN's step from its k-point to the true top, and the gap of 7.6 eV is HSE06's by our DFT code.", "As the Fermi level rises through the gap, the defect's charge goes from +1 to −1, then −3. (+1/−1) lies 6.23 eV above the valence-band top and 1.40 eV below the conduction-band bottom. It takes more than one electron at once (negative U), and there the charge 0 lies 0.51 eV higher. (−1/−3) lies 7.42 eV above the valence-band top and 0.21 eV below the conduction-band bottom. It takes more than one electron at once (negative U), and there the charge −2 lies 0.34 eV higher.", "Counting from the valence-band top, the study from r²SCAN's energies, in the same gap, has (+1/−1) at 6.28 eV; (−1/−3) at 7.44 eV.", "At a charge of +1, it has 4 O at 1.73 to 1.77 Å, where Be had 4 O at 1.59 to 1.68 Å. At a charge of −1, it has 4 O at 1.76 to 1.92 Å, where Be had 4 O at 1.59 to 1.68 Å, and lies 0.3 Å off the site, and one O atom has moved 1.3 Å off its site. At a charge of −3, it has 4 O at 1.83 to 2.00 Å, where Be had 4 O at 1.59 to 1.68 Å, and lies 0.4 Å off the site, and one O atom has moved 1.4 Å off its site.", "That near the conduction-band bottom, and at so high a charge, (−1/−3) may not lie in the gap at all, given the error of the correction for the cell's size.", "In the study in r²SCAN, the last electron at a charge of −3 is bound hardly more deeply, if at all, than one that traps itself in the perfect crystal, which gains 0.62 eV with its self-interaction avoided. So it may belong or pass to the host, and that charge may not be stable. HSE06 often makes so wide a gap too narrow, by a few tenths of an eV or, in the widest, by over 2 eV, so levels may lie further from one edge or both than is given, and one just inside the true gap may be missed."], "on_the_method": {"known_error": "Twenty donors' levels were 0.13 eV from measured ones on average, but the eight deeper than 0.1 eV were 0.3 off and the worst 1.2."}}, "run_times": {"this_property": ["Our DFT code, r²SCAN single point (24 atoms, 32 k-points): 13 s on 4 vCPUs (AMD EPYC).", "Our DFT code, HSE06 single point with band energies (24 atoms, 18 k-points, bands at 2 k-points): 61 s on 16 vCPUs (AMD EPYC).", "Our DFT code, r²SCAN single point with band energies (24 atoms, 72 k-points, bands at 4 k-points): 24 s on 4 vCPUs (AMD EPYC).", "Our DFT code, r²SCAN DFPT Γ-point phonons, permittivity and Born charges with their ground state (24 atoms, 32 k-points, further k-points of its own for the field's response): 42 s on 16 vCPUs (AMD EPYC).", "pydefect, finite-size charge corrections, 27 runs: 2 to 3 s each on 4 vCPUs, summing to 69 s.", "Its runs, timed or not, include those on the perfect crystal, and the semilocal search for the defect's structures."]}}